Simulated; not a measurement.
{"material": "amorphous Ga₄₀In₃₁Hf₂₉ oxide", "nominal_atomic_percent": {"Ga": 15.12, "Hf": 10.96, "In": 11.72, "O": 62.19}, "how_its_cells_were_made": "The learned potential PET-MAD-S 1.6 cooled 6 melts of about 100 atoms (starting temperature 3700 to 4500 K) at 82 to 98 K/ps, with its pressure corrected to DFT's, to 45% of their starting temperature, and then to 300 K in a few ps. VASP, in r²SCAN+rVV10 without spin, then relaxed each glass's atoms and volume at 0 K. Springs kept the hot anions from pairing. So fast a quench leaves more disorder than a real glass has, and the composition may really crystallise or unmix.", "cell": "Number 4 of 6. One cell's values scatter about the glass's.", "atoms_in_the_cell": {"Ga": 16, "Hf": 11, "In": 12, "O": 64}, "structure": {"method": "A learned potential's quench, last relaxed in r²SCAN+rVV10 by our DFT code.", "cubic_cell_side_angstrom": 10.93, "positions_angstrom": {"Ga": [[7.84, 9.71, 3.14], [7.62, 0.53, 5.82], [2.28, 10.27, 9.36], [8.0, 8.45, 10.73], [9.36, 1.36, 2.57], [2.77, 1.76, 7.95], [2.38, 8.84, 3.33], [10.57, 10.35, 0.17], [10.77, 10.15, 4.61], [4.73, 0.73, 5.67], [6.63, 2.54, 8.4], [4.09, 3.94, 9.86], [9.01, 4.58, 3.09], [0.51, 3.61, 8.58], [3.65, 10.64, 0.95], [5.93, 0.7, 2.73]], "Hf": [[5.36, 10.32, 8.95], [3.92, 7.49, 9.63], [4.33, 8.49, 6.52], [1.3, 2.24, 0.72], [7.22, 6.91, 4.8], [2.18, 1.27, 4.37], [5.33, 5.03, 7.3], [3.77, 5.98, 4.57], [10.31, 2.78, 5.58], [0.15, 7.42, 9.22], [10.93, 6.72, 5.63]], "In": [[7.7, 0.92, 10.64], [4.23, 3.12, 1.96], [10.22, 7.62, 2.31], [6.65, 3.27, 4.94], [5.36, 7.95, 1.84], [10.23, 0.42, 7.9], [7.72, 8.37, 7.46], [6.92, 4.99, 0.07], [9.98, 4.79, 10.84], [8.72, 5.23, 7.57], [1.21, 4.46, 3.4], [2.0, 6.21, 0.94]], "O": [[2.04, 0.31, 0.22], [10.87, 8.36, 4.44], [4.88, 3.2, 8.35], [3.77, 0.66, 9.04], [4.09, 0.61, 3.98], [3.32, 8.17, 4.79], [2.25, 2.24, 2.58], [10.73, 5.32, 8.72], [10.34, 5.81, 3.45], [3.08, 8.85, 8.19], [3.11, 1.48, 6.18], [7.69, 4.96, 4.29], [6.16, 1.67, 6.21], [10.26, 2.54, 7.58], [7.19, 3.8, 7.17], [4.09, 6.5, 6.63], [8.25, 7.92, 3.39], [1.48, 10.41, 3.71], [1.32, 0.54, 8.3], [5.11, 4.26, 0.48], [4.63, 5.63, 9.15], [2.04, 6.76, 9.78], [9.35, 9.14, 1.02], [2.94, 3.05, 10.93], [8.69, 10.31, 6.79], [0.18, 0.73, 5.61], [9.53, 0.26, 9.83], [4.88, 4.46, 5.39], [0.9, 4.4, 1.33], [1.41, 7.66, 2.31], [6.87, 6.24, 6.97], [5.83, 2.57, 3.2], [7.74, 1.1, 1.8], [7.29, 2.88, 10.1], [8.5, 2.04, 5.2], [6.89, 7.16, 0.54], [3.95, 6.95, 0.64], [0.46, 7.63, 7.29], [5.46, 6.78, 3.65], [8.99, 8.09, 9.14], [2.28, 3.48, 8.28], [0.72, 9.28, 9.98], [8.51, 4.56, 1.37], [4.81, 1.07, 1.24], [10.66, 6.73, 0.33], [6.81, 0.75, 8.58], [3.26, 4.92, 2.87], [0.02, 2.98, 10.26], [1.26, 3.03, 4.9], [9.97, 2.97, 3.32], [6.3, 8.41, 5.78], [9.39, 10.67, 3.53], [3.72, 9.33, 2.21], [1.75, 5.89, 4.93], [6.81, 10.8, 4.31], [4.96, 10.36, 6.9], [4.08, 9.47, 10.45], [10.14, 4.75, 6.01], [10.69, 0.91, 1.35], [8.93, 7.15, 6.09], [6.38, 9.76, 2.07], [8.32, 5.39, 9.59], [6.92, 9.87, 10.3], [5.62, 8.32, 8.42]]}}, "density": {"method": "The volume that VASP's r²SCAN+rVV10 gave after the learned potential's quench.", "known_error": "It was 4% from the measured density (root mean square) in 45 oxide glasses and dense films.", "g_per_cm3": 6.97}, "thermal_conductivity": {"method": "Calculated by the harmonic theory of Allen and Feldman, in r²SCAN+rVV10 without spin, by our plane-wave PAW DFT code. That relaxed the cell's atoms again at its volume, to 0.003 eV/Å, and found its force constants by perturbation theory, at 500 eV and Γ. They were interpolated to 4×4×4 wavevectors, with the long-ranged forces of the Born charges. A mode's diffusivity sums its couplings to the others by the heat flux, and we gave that sum's delta function a Gaussian's standard deviation of 1 meV, which is four spacings of the lower half of the modes. The modes have Bose–Einstein statistics, and the structure is frozen at every temperature. Anharmonicity, the long free paths of sound waves, any electrons' heat and a film's interfaces are left out.", "known_error": "It usually reads low, and it failed its check on films. For about 55 bulk oxide glasses at room temperature, it gave a median 0.8 of the measured value, and 0.65 to 1.1 for eight in ten. About a quarter of those were measured as diffusivities, which we multiplied by our own heat capacities. For 19 oxide and nitride films the median was 0.8 too, but that range was 0.5 to 1.6, and it predicted the changes between one laboratory's films no better than assuming none. In–Zn and In–Ga–Zn oxides read 0.45 to 0.75, and no oxide of Hf or Zr could be checked. Other temperatures are nearly unchecked, and the cold values can be much lower still, as Si₃N₄'s was at 100 K.", "at_300_k_w_per_m_k": 0.776, "along_x_y_and_z_at_300_k_w_per_m_k": [0.818, 0.784, 0.727], "by_temperature_w_per_m_k": {"100 K": 0.427, "150 K": 0.563, "200 K": 0.659, "250 K": 0.728, "300 K": 0.776, "400 K": 0.837, "500 K": 0.871, "600 K": 0.891}}, "dielectric_response": {"method": "Perturbation theory in r²SCAN+rVV10 by our DFT code, on a shifted 2×2×2 mesh, with the ions' part from the harmonic modes at Γ. One soft mode can dominate that part in a cell.", "known_error": "These weren't themselves checked against measurements. In 356 oxide cells both constants were a median 2% above those of a method in VASP, whose static constant erred by about 25% against measured oxides. That one was 1.6 to 1.8 times too high for five of nine films with much La or Zr, and only 0.4 to 0.6 of the four highest measured constants, those of Nb₂O₅, SrTa₂O₆, LaLuO₃ and a bismuth borate.", "electronic_dielectric_constant": 4.03, "static_dielectric_constant": 15.7, "mean_born_charges_e": {"Ga": 3.0, "Hf": 4.89, "In": 3.32, "O": -2.21}}, "run_times": ["r²SCAN+rVV10 relaxation, perturbation theory with a field and Allen–Feldman sums in our DFT code (103 atoms): 767 s on 16 vCPUs (AMD EPYC)."]}